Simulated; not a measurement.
{"material": "amorphous SiO₂/largely crystalline HfO₂ with an oxide layer of 50% Be and 50% In", "family": "dipole layers between amorphous silica and largely crystalline hafnia", "design": {"dopant": "Be", "codopant": "In", "share": 50}, "added_cations_1e14_per_cm2": {"Be": 3.63, "In": 3.63}, "method": "Learned potentials made this structure. NEP89 quenched the two films, and PET-MAD relaxed them, and then, with every mass set to 25 u, melted the middle of the stack at 5000 K, held it at 3200 K for 4.5 ps, cooled it to 1400 K in 9 ps and then to 100 K, and relaxed it. r²SCAN at 500 eV (PAW, Γ point, dipole correction) then relaxed it for up to 12 steps, towards 0.12 eV/Å. Atoms tagged 0 stayed where the potentials put them, and those tagged 2 moved as one body. The undoped stacks' and crystalline oxides' values were calculated beforehand in the DFT code, with the same PAW files. A threshold shift is the vacuum step of a blank, which is the same stack with a layer of HfO₂, less this stack's.", "check_against_measurements": "This method missed its check: for six elements, differences between mean shifts were 0.32 V off, where 0.25 was allowed and predicting no change gives 0.44. That supports a large change's direction, and not its size. The other quantities are unchecked. No measured shift was compared for Be. No measured shift was compared for In.", "limits": "There is no silicon channel, gate metal or fixed charge, and the layer was put at the interface by hand. The potentials have no explicit long-range electrostatics. PET-MAD's energies favour large dipoles more than r²SCAN's do, so it probably exaggerates differences between layers. The slab's free faces can set its gap. The melt's height is fixed by an assumed volume for each oxide, which the added thickness mostly repeats.", "note": "This is one small glass. Its step scatters from glass to glass by 0.6 to 1.2 V, depending on the layer, so only the mean of many is a prediction. A state's shares are as the DFT code divides it among the atoms, and another division would give other shares.", "zero_of_the_shifts": "The blank only adds HfO₂ to HfO₂, which should shift nothing, yet its vacuum step lies 0.26 ± 0.05 V from that of the stack with no layer, for an unknown cause. So the zero of these shifts is unsure by about that much, and those from the blank were mostly more negative than the measured ones. This layer's mean shift is negative from the blank and positive from the stack with no layer, so the calculation doesn't show which way it moves a threshold.", "threshold_shift_of_all_cells_V": {"mean": -0.078, "standard_error": 0.077, "cells": 125, "mean_from_the_stack_with_no_layer": 0.182}, "r2SCAN": {"vacuum_step_hafnia_less_silica_eV": -0.624, "slab_gap_eV": 3.431, "highest_filled_state_shares": {"O": 0.95, "Si": 0.0, "Hf": 0.04, "Be": 0.0, "In": 0.01}, "lowest_empty_state_shares": {"O": 0.55, "Si": 0.02, "Hf": 0.06, "Be": 0.01, "In": 0.36}, "threshold_shift_V": -0.352, "largest_force_left_eV_per_angstrom": 0.058, "dopants": {"Be": {"effective_coordination_number": 3.37, "oxygen_bond_angstrom": 1.591, "share_of_its_oxygens_on_Si": 0.46, "share_of_its_oxygens_on_Hf": 0.77}, "In": {"effective_coordination_number": 5.05, "oxygen_bond_angstrom": 2.158, "share_of_its_oxygens_on_Si": 0.16, "share_of_its_oxygens_on_Hf": 0.89}}, "Si_O_Si_bridges": 44, "oxygens_on_one_Si": 8, "O_O_bonds": 0}, "structure_from_the_learned_potentials": {"cell_angstrom": [10.5, 10.5, 28.0], "elements": "O O O O O O Si O Si Si Si O O O O O Si Si Si O O O O O O Si Si Si O O O Si O O O O Si O O O O Si O O O O Si Si O O Si Si O O Si O O O O O Si Si Si Si O O O Si O O O Si O O Hf O O Hf O Hf O O O Hf O Hf O O O O Hf O Hf Hf Hf Hf O O O O O O Hf O O O Hf O Hf O O O O Hf O O Hf Hf O O O Hf O O Hf O Hf O O O Hf Hf O O O Hf Hf O O O O Hf O O Be Be O O O O In O O O In In Be Be O O O In", "tags": "101110011011010001010010011000100001011110010000100011110011111001010101211122122221221112212111211211222111121122221212211221122111221221112221111111111111111111", "positions_angstrom": [[7.861, 2.658, 9.714], [5.072, 6.774, 6.45], [5.86, 5.651, 9.632], [7.835, 4.354, 11.609], [3.902, 8.377, 12.587], [7.881, 7.636, 6.113], [1.552, 8.604, 6.456], [7.974, 6.966, 13.074], [4.272, 5.267, 9.725], [4.148, 9.952, 6.288], [8.307, 0.296, 11.653], [3.809, 6.324, 10.875], [2.979, 3.093, 6.358], [3.598, 2.434, 12.619], [3.766, 5.393, 8.18], [9.77, 1.144, 8.545], [4.413, 2.364, 6.589], [7.015, 8.129, 12.582], [8.202, 1.289, 8.949], [3.728, 3.828, 10.268], [1.189, 4.68, 7.939], [5.832, 3.13, 6.281], [1.906, 10.171, 12.164], [2.469, 7.542, 7.32], [9.342, 5.638, 5.392], [0.617, 6.787, 11.526], [3.815, 1.69, 14.057], [9.357, 4.074, 5.839], [6.7, 7.83, 8.305], [0.802, 9.751, 7.319], [1.019, 6.573, 9.945], [0.252, 5.694, 8.8], [4.373, 0.968, 5.741], [9.897, 6.681, 7.8], [2.63, 5.498, 5.857], [8.224, 6.601, 10.16], [3.447, 0.871, 8.742], [7.854, 1.75, 12.21], [0.728, 9.806, 9.833], [5.739, 2.735, 11.272], [10.019, 5.708, 11.967], [7.42, 2.819, 6.561], [1.883, 1.278, 8.559], [4.06, 6.325, 13.794], [0.444, 3.66, 5.751], [4.423, 2.023, 8.177], [1.805, 4.212, 6.483], [0.62, 0.262, 8.558], [7.624, 9.654, 12.56], [3.784, 10.035, 7.881], [9.432, 7.019, 6.26], [6.34, 7.835, 6.727], [6.295, 7.902, 11.112], [9.772, 4.692, 9.641], [6.727, 7.037, 9.764], [1.87, 6.527, 12.515], [8.34, 2.939, 5.153], [7.462, 1.465, 7.494], [6.169, 8.244, 14.034], [3.8, 1.072, 10.351], [4.168, 2.498, 11.101], [8.905, 5.309, 10.87], [3.447, 6.828, 12.353], [3.541, 6.37, 6.905], [8.438, 3.956, 7.237], [7.858, 0.131, 10.062], [2.795, 9.296, 5.583], [7.311, 2.9, 11.204], [5.598, 9.187, 6.163], [0.061, 8.268, 11.769], [0.24, 7.899, 5.716], [0.576, 9.761, 11.437], [7.644, 3.12, 20.829], [6.289, 2.867, 17.1], [2.229, 6.639, 18.723], [8.914, 8.353, 15.453], [7.644, 10.121, 20.83], [3.806, 1.366, 21.326], [1.008, 1.287, 18.952], [1.14, 6.615, 22.421], [7.688, 1.368, 22.786], [10.172, 6.617, 21.027], [10.172, 3.117, 21.029], [7.516, 3.233, 18.695], [2.435, 4.866, 22.797], [1.141, 3.115, 22.422], [1.029, 8.4, 18.876], [3.969, 8.376, 15.499], [8.688, 1.46, 19.159], [7.688, 4.868, 22.784], [6.395, 3.115, 22.416], [3.566, 8.383, 19.098], [9.058, 4.866, 21.314], [2.173, 2.998, 18.737], [7.688, 6.709, 15.12], [7.354, 10.181, 18.767], [10.494, 1.366, 22.842], [1.045, 4.83, 18.706], [8.814, 10.108, 17.337], [5.248, 1.365, 22.847], [7.654, 4.801, 14.878], [2.488, 1.788, 15.018], [1.141, 10.115, 22.422], [10.494, 4.867, 22.843], [2.394, 6.619, 20.84], [6.142, 5.059, 18.591], [10.486, 4.779, 17.032], [3.416, 2.98, 17.135], [4.859, 1.492, 17.452], [10.17, 10.115, 21.031], [8.932, 3.356, 17.183], [3.563, 1.387, 19.167], [4.919, 10.116, 21.034], [6.395, 6.614, 22.415], [2.435, 1.369, 22.799], [5.248, 8.364, 22.847], [4.881, 8.359, 17.4], [9.058, 1.366, 21.314], [0.919, 10.044, 16.847], [2.393, 3.12, 20.839], [7.645, 6.62, 20.829], [7.513, 6.587, 18.599], [3.858, 6.444, 17.417], [2.436, 8.368, 22.796], [3.807, 8.365, 21.325], [8.875, 8.215, 19.026], [10.054, 8.334, 17.312], [5.248, 4.865, 22.847], [7.687, 8.367, 22.784], [1.581, 4.64, 15.603], [2.109, 10.13, 18.738], [2.443, 9.883, 15.399], [10.494, 8.364, 22.844], [4.919, 3.116, 21.034], [0.909, 2.836, 16.973], [6.395, 10.114, 22.416], [9.058, 8.366, 21.314], [1.012, 6.773, 16.994], [6.164, 1.299, 18.985], [6.3, 8.388, 18.907], [4.919, 6.615, 21.033], [3.806, 4.865, 21.326], [2.393, 10.122, 20.84], [3.525, 4.824, 19.239], [3.242, 9.756, 12.611], [4.624, 7.938, 14.123], [1.526, 8.349, 14.739], [8.431, 1.323, 15.207], [6.449, 7.164, 16.687], [5.162, 2.024, 14.89], [7.161, 2.911, 15.225], [9.892, 0.284, 11.834], [3.788, 0.056, 13.832], [8.96, 6.348, 16.993], [7.654, 9.985, 15.389], [9.941, 1.39, 17.337], [4.647, 5.281, 18.27], [2.17, 3.077, 15.983], [8.668, 4.919, 19.223], [3.524, 10.225, 17.178], [6.098, 10.164, 16.902], [2.382, 6.515, 15.237]]}, "structure_after_r2SCAN": {"cell_angstrom": [10.5, 10.5, 28.0], "elements": "O O O O O O Si O Si Si Si O O O O O Si Si Si O O O O O O Si Si Si O O O Si O O O O Si O O O O Si O O O O Si Si O O Si Si O O Si O O O O O Si Si Si Si O O O Si O O O Si O O Hf O O Hf O Hf O O O Hf O Hf O O O O Hf O Hf Hf Hf Hf O O O O O O Hf O O O Hf O Hf O O O O Hf O O Hf Hf O O O Hf O O Hf O Hf O O O Hf Hf O O O Hf Hf O O O O Hf O O Be Be O O O O In O O O In In Be Be O O O In", "tags": "101110011011010001010010011000100001011110010000100011110011111001010101211122122221221112212111211211222111121122221212211221122111221221112221111111111111111111", "positions_angstrom": [[7.849, 2.668, 9.686], [5.072, 6.774, 6.45], [5.877, 5.632, 9.615], [7.751, 4.396, 11.541], [3.78, 8.382, 12.418], [7.881, 7.636, 6.113], [1.552, 8.604, 6.456], [7.836, 7.011, 12.917], [4.292, 5.249, 9.697], [4.148, 9.952, 6.288], [8.249, 0.328, 11.641], [3.779, 6.314, 10.79], [2.979, 3.093, 6.358], [3.499, 2.504, 12.529], [3.766, 5.393, 8.18], [9.77, 1.144, 8.545], [4.413, 2.364, 6.589], [6.891, 8.192, 12.476], [8.202, 1.289, 8.949], [3.76, 3.803, 10.198], [1.189, 4.68, 7.939], [5.832, 3.13, 6.281], [1.777, 10.177, 12.294], [2.469, 7.542, 7.32], [9.342, 5.638, 5.392], [0.577, 6.757, 11.515], [3.653, 1.694, 13.936], [9.357, 4.074, 5.839], [6.7, 7.83, 8.305], [0.802, 9.751, 7.319], [1.007, 6.567, 9.939], [0.252, 5.694, 8.8], [4.373, 0.968, 5.741], [9.897, 6.681, 7.8], [2.63, 5.498, 5.857], [8.207, 6.644, 10.14], [3.447, 0.871, 8.742], [7.878, 1.806, 12.175], [0.75, 9.841, 9.863], [5.726, 2.661, 11.26], [9.963, 5.698, 11.958], [7.42, 2.819, 6.561], [1.883, 1.278, 8.559], [4.051, 6.347, 13.678], [0.444, 3.66, 5.751], [4.423, 2.023, 8.177], [1.805, 4.212, 6.483], [0.62, 0.262, 8.558], [7.471, 9.733, 12.52], [3.784, 10.035, 7.881], [9.432, 7.019, 6.26], [6.34, 7.835, 6.727], [6.204, 7.977, 10.997], [9.74, 4.713, 9.625], [6.706, 7.042, 9.743], [1.842, 6.444, 12.457], [8.34, 2.939, 5.153], [7.462, 1.465, 7.494], [6.01, 8.308, 13.894], [3.787, 1.037, 10.348], [4.152, 2.489, 11.061], [8.856, 5.336, 10.846], [3.4, 6.811, 12.258], [3.541, 6.37, 6.905], [8.438, 3.956, 7.237], [7.832, 0.139, 10.047], [2.795, 9.296, 5.583], [7.285, 2.921, 11.169], [5.598, 9.187, 6.163], [0.021, 8.236, 11.731], [0.24, 7.899, 5.716], [0.513, 9.74, 11.457], [7.278, 3.155, 20.564], [5.946, 2.97, 16.916], [1.884, 6.658, 18.469], [8.668, 8.405, 15.221], [7.277, 10.156, 20.565], [3.439, 1.401, 21.061], [0.649, 1.306, 18.636], [0.774, 6.65, 22.156], [7.321, 1.403, 22.521], [9.806, 6.652, 20.762], [9.805, 3.152, 20.764], [7.193, 3.292, 18.463], [2.068, 4.901, 22.532], [0.774, 3.15, 22.157], [0.703, 8.43, 18.622], [3.73, 8.416, 15.263], [8.342, 1.515, 18.878], [7.321, 4.902, 22.52], [6.028, 3.15, 22.151], [3.225, 8.396, 18.824], [8.691, 4.901, 21.049], [1.821, 3.012, 18.468], [7.447, 6.737, 14.958], [7.025, 10.221, 18.515], [10.128, 1.4, 22.577], [0.7, 4.835, 18.415], [8.522, 10.108, 17.127], [4.881, 1.4, 22.582], [7.393, 4.845, 14.621], [2.255, 1.771, 14.78], [0.774, 10.15, 22.157], [10.127, 4.902, 22.578], [2.027, 6.654, 20.575], [5.786, 5.131, 18.357], [10.207, 4.808, 16.71], [3.082, 3.027, 16.885], [4.54, 1.537, 17.178], [9.804, 10.15, 20.766], [8.593, 3.427, 16.898], [3.202, 1.413, 18.897], [4.552, 10.15, 20.769], [6.028, 6.649, 22.15], [2.068, 1.404, 22.534], [4.881, 8.399, 22.582], [4.571, 8.411, 17.179], [8.691, 1.401, 21.049], [0.633, 10.027, 16.547], [2.026, 3.155, 20.574], [7.278, 6.654, 20.564], [7.178, 6.628, 18.365], [3.516, 6.462, 17.115], [2.069, 8.403, 22.531], [3.44, 8.4, 21.06], [8.542, 8.228, 18.783], [9.749, 8.35, 17.076], [4.881, 4.9, 22.582], [7.32, 8.402, 22.519], [1.352, 4.655, 15.33], [1.781, 10.168, 18.454], [2.148, 9.879, 15.1], [10.127, 8.399, 22.579], [4.552, 3.15, 20.769], [0.576, 2.858, 16.655], [6.028, 10.149, 22.151], [8.692, 8.4, 21.049], [0.695, 6.771, 16.74], [5.804, 1.303, 18.725], [5.961, 8.437, 18.683], [4.552, 6.65, 20.768], [3.439, 4.9, 21.061], [2.026, 10.156, 20.575], [3.176, 4.873, 18.97], [3.199, 9.785, 12.489], [4.481, 7.966, 13.979], [1.318, 8.278, 14.511], [8.203, 1.34, 15.084], [6.154, 7.206, 16.47], [4.945, 2.047, 14.831], [6.982, 2.977, 15.127], [9.817, 0.236, 11.853], [3.766, 0.082, 13.675], [8.661, 6.37, 16.744], [7.359, 10.004, 15.173], [9.587, 1.425, 17.019], [4.298, 5.298, 17.989], [1.879, 3.096, 15.717], [8.318, 4.96, 18.972], [3.216, 10.25, 16.901], [5.802, 10.19, 16.651], [2.253, 6.506, 15.093]]}, "run_times": ["melt and quench of 2 cells with the learned potential PET-MAD, 64 runs (162 atoms): 2,107 to 5,176 s each on 4 vCPUs (AMD EPYC, Intel Xeon).", "r²SCAN relaxation, 128 runs (162 atoms): 114 to 849 s each on 16 vCPUs (AMD EPYC, Intel Xeon).", "HSE06 single point, 4 runs (162 atoms): 663 to 802 s each on 16 vCPUs (Intel Xeon)."]}